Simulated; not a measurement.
{"formula": "CaGeN2", "space_group": "Pna2_1", "property": "orbital make-up of the electronic states", "method": {"name": "r²SCAN, with Löwdin's projections of the states", "program": "our DFT code", "known_error": "In our tests on 61 crystals, our DFT code and VASP agreed within 0.05 eV on a centre and 1 point on a share nine times in ten, but another choice of orbitals often changes a share by 10 to 60% of itself, and typically moves a centre by 0.1 eV, or by 0.3 for an early metal's d and 0.7 for a metal's p."}, "notes": ["Our DFT code projects the states on free atoms' orbitals, made orthogonal by Löwdin's method, and our own script averages over energy, so counts and shares are approximate.", "A shell's centre is the mean energy of the middle 80% of its filled states, over all its element's atoms, and its marks are the means around their 10% and 90% points. Its count includes its share of the bonds, so a formally empty shell has one too.", "What a shell has below the lowest energy that is counted, as in the 2s bands of N, O and F, is left out, so its count can be short.", "Energies are from the valence-band top, and states are counted down to −12 eV, or −17 for Ge 4s. A shell may have gaps between its marks, so its centre is a mean and needn't be a level. Weight in a distant band can pull a mark far out, and the centre too.", "The shares of the highest filled and the lowest empty state are means over any states that are degenerate with them. Those within 0.3 eV can differ, since a flatter band nearby can outweigh that state.", "The empty d shell of Ca is projected on for the shares, and not for the counts.", "The d shell of Ca is wide enough to take in part of the neighbours' states, so its weight in the filled states can be too high.", "The remaining notes are on the crystal's structure and ground state.", "The gap in r²SCAN is typically 20 to 30% too narrow, by our tests."], "caution": "Some of these results are doubtful; see the notes after them.", "values": {"filled_shells": {"Ge 4s": {"electrons_per_atom": 1.0, "centre_eV": -10.11, "lower_mark_eV": -15.5, "upper_mark_eV": -4.7}, "Ge 4p": {"electrons_per_atom": 1.3, "centre_eV": -3.58, "lower_mark_eV": -5.9, "upper_mark_eV": -1.5}, "N 2p": {"electrons_per_atom": 4.5, "centre_eV": -1.84, "lower_mark_eV": -5.4, "upper_mark_eV": -0.3}}, "shares_within_0.3_eV_of_the_valence_band_top_percent": {"N 2p": 90, "Ca 3d": 6, "Ge 4p": 1, "the rest": 4}, "shares_within_0.3_eV_of_the_conduction_band_bottom_percent": {"N 2p": 11, "Ge 4s": 10, "Ca 3d": 2, "the rest": 77}, "shares_of_the_highest_filled_state_percent": {"N 2p": 92, "Ca 3d": 5, "the rest": 2}, "shares_of_the_lowest_empty_state_percent": {"Ge 4s": 9, "N 2p": 7, "Ca 3d": 1, "the rest": 83}}, "structure": {"cell": {"a": 5.362, "b": 7.707, "c": 5.248}, "sites": [["Ca", "4a", 0.0535, 0.1231, 0], ["Ge", "4a", 0.058, 0.6257, 0.0308], ["N", "4a", 0.0179, 0.5861, 0.3811], ["N", "4a", 0.1036, 0.1653, 0.4595]], "relaxed_in": "r²SCAN", "starting_structure": "a guess, made by putting other elements into a known structure and scaling its cell"}, "ground_state": {"method": "r²SCAN", "program": "our DFT code", "energy_above_hull_meV_per_atom": 16, "magnetic_order": "none"}, "notes_on_the_results": {"notes": ["The rest of the states lies in shells that aren't named, such as most elements' outer s, or in no orbital, as between the atoms. At the conduction-band bottom it is so large that the named shells are a poor description. Most metals' empty p shells aren't projected on, so their neighbours' counts and shares take in part of that weight.", "The remaining notes are on the crystal's structure and ground state.", "The crystal lies 16 meV per atom above another structure of this formula, one from our own calculations in space group Pca2_1.", "Another structure of this formula, one from the Materials Project in space group I-42d, lies 9 meV per atom below the crystal."]}, "run_times": {"this_property": ["Our DFT code, r²SCAN single point with density of states, 2 runs (16 atoms, 100 k-points, 968-point k-mesh for the density of states): 47 to 48 s each on 16 vCPUs (AMD EPYC).", "Of these, the runs added for the analysis of the shells (methods run: r²SCAN) used 13 vCPU-minutes.", "Of these, the runs added for the analysis of the band edges (methods run: r²SCAN) used 13 vCPU-minutes.", "A calculation may also rest on runs that weren't added for it."]}}